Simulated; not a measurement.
{"formula": "K3WO(SH)S3", "space_group": "Pmn2_1", "property": "second-order optical susceptibility", "method": {"name": "r²SCAN perturbation theory to third order, for the electrons at low frequency with the ions held, on the structure from r²SCAN+rVV10", "program": "The DFT code, with our own scripts for the figures over directions", "known_error": "In our tests on 17 crystals with gaps over 1.5 eV in r²SCAN, a main entry was typically 15% from the one measured with infrared light and at worst 3 times it, in NaNO₂, and small entries were far rougher."}, "notes": ["The response has local fields but no excitons, and keeps r²SCAN's own gap, which is about 2.6 eV on its k-mesh, though a mesh can miss the band edges.", "d is half of χ⁽²⁾, in Voigt's notation with x, y and z along a, b and c. Symmetry, and Kleinman's at low frequency, gives the entries that aren't listed, and all change sign in the inverted crystal.", "A powder's d is Kurtz and Perry's root mean square over orientations, which ignores phase matching. The largest d is a size, without its sign.", "Miller's ratio is the powder's d over the cube of the mean linear susceptibility.", "The groups that contain hydrogen are held in one orientation here. In a real crystal such groups often turn or are disordered, which can average their share of the effect away.", "The values leave out spin–orbit coupling.", "The remaining notes are on the crystal's structure and ground state.", "The gap in r²SCAN+rVV10 is typically 20 to 30% too narrow, by our tests."], "values": {"powder_d_pm_per_V": 1.93, "largest_d_with_pump_and_harmonic_polarised_alike_pm_per_V": 3.48, "light_polarised_for_that_d": "at θ = 53° from z and φ = 0° from x", "d_pm_per_V": {"d31": 2.87, "d33": 0.8, "d32": -0.63}, "refractive_indices_for_light_polarised": {"along a": 1.872, "along b": 1.868, "along c": 1.764}, "miller_ratio_pm_per_V": 0.145}, "structure": {"cell": {"a": 9.514, "b": 6.338, "c": 8.037}, "sites": [["K", "2a", 0, -0.0006, 0], ["K", "4b", 0.2285, 0.6079, 0.2557], ["W", "2a", 0, 0.9968, 0.51], ["O", "2a", 0, 0.8681, 0.3176], ["H", "2a", 0, 0.5911, 0.8243], ["S", "2a", 0, 0.3424, 0.4767], ["S", "2a", 0, 0.4964, 0.9744], ["S", "4b", 0.1888, 0.8999, 0.6507]], "relaxed_in": "r²SCAN+rVV10", "starting_structure": "a calculated one from the Materials Project"}, "ground_state": {"method": "r²SCAN+rVV10", "program": "dft", "energy_above_hull_meV_per_atom": 0, "magnetic_order": "none"}, "run_times": {"this_property": ["r²SCAN DFPT Raman tensors and χ⁽²⁾ with their ground state (20 atoms, 36 k-points, further k-points of its own for the field's response): 2.8 min on 16 vCPUs (Intel Xeon)."]}}